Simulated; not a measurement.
{"series": "Adatoms on two layers of pseudomorphic Cu on Rh(111)", "what_changes": "the adatom", "about": "These values are gathered from the members' own records, and the series may have further members that aren't given here. A pair of members is compared in the methods that have both. The methods disagree on it if two put it in opposite orders, each by more than any stated margin, and it's otherwise too close to tell if one is within that margin. Signs are counted likewise. A percentage is null where the mean size is within the margin. Agreement between methods doesn't show that they're right.", "quantities": [{"quantity": "barrier for hopping, in the easiest direction, in eV"}, {"quantity": "barrier for exchange with a surface atom, in eV", "methods_and_checks": ["Plane-wave PAW in the DFT code. Sites and paths were searched on a learned potential that was corrected to each member's first method, and were converged in every semilocal one, while any hybrid's values are single points. In an exchange the adatom takes a surface atom's place, and that atom becomes the adatom. On flat faces, mostly of metals, r²SCAN+rVV10's barriers have a median error of 26% against 87 measurements, which misses our mark of 20%. No strained, capped, alloyed or partly covered metal was among them."], "members": [{"member": "Co", "note": "Its own record lists a doubt.", "PBEsol": 0.318, "r²SCAN+rVV10": 0.621, "RPBE": 0.717}, {"member": "Mo", "note": "Its own record lists a doubt, and the adatom is only metastable on the surface. A rearranged structure has an adsorption energy of -4.40 eV in PBEsol.", "PBEsol": 0.291}, {"member": "Ru", "note": "Its own record lists a doubt.", "PBEsol": 0.232, "r²SCAN+rVV10": 0.406, "RPBE": 0.45}, {"member": "Rh", "note": "Its own record lists a doubt.", "PBEsol": 0.258, "r²SCAN+rVV10": 0.255, "RPBE": 0.485}, {"member": "W", "note": "Its own record lists a doubt, and the adatom is only metastable on the surface. A rearranged structure has an adsorption energy of -6.17 eV in PBEsol.", "PBEsol": 0.178, "RPBE": 0.254}]}, {"quantity": "adsorption energy, in eV", "methods_and_checks": ["Plane-wave PAW in the DFT code. Sites and paths were searched on a learned potential that was corrected to each member's first method, and were converged in every semilocal one, while any hybrid's values are single points. An adsorption energy is from the clean slab and the free atom, and is negative where the atom binds. Against 26 measured adsorption energies of metal atoms, nearly all on metals, r²SCAN+rVV10's median error is 26% (0.53 eV; always guessing the measured median gives 15%), and it binds too strongly in 21. That misses our mark of 10%."], "members": [{"member": "Co", "note": "Its own record lists a doubt.", "PBEsol": -3.365, "r²SCAN+rVV10": -3.123, "RPBE": -2.384}, {"member": "Cu", "note": "Its own record lists a doubt.", "PBEsol": -3.111, "r²SCAN+rVV10": -3.165, "RPBE": -2.32}, {"member": "Mo", "note": "Its own record lists a doubt, and the adatom is only metastable on the surface. A rearranged structure has an adsorption energy of -4.40 eV in PBEsol.", "PBEsol": -2.989, "r²SCAN+rVV10": -2.468, "RPBE": -1.976}, {"member": "Ru", "note": "Its own record lists a doubt.", "PBEsol": -4.277, "r²SCAN+rVV10": -3.609, "RPBE": -2.843}, {"member": "Rh", "note": "Its own record lists a doubt.", "PBEsol": -4.503, "r²SCAN+rVV10": -3.749, "RPBE": -3.15}, {"member": "W", "note": "Its own record lists a doubt, and the adatom is only metastable on the surface. A rearranged structure has an adsorption energy of -6.17 eV in PBEsol.", "PBEsol": -4.185, "r²SCAN+rVV10": -3.384, "RPBE": -2.722}], "agreement": {"margin": 0.02, "all methods": {"on_each_member's_sign": {"agree": 6, "disagree": 0}, "on_each_pair's_order": {"agree": 14, "disagree": 1}}, "r²SCAN+rVV10 against PBEsol": {"on_each_member's_sign": {"agree": 6, "disagree": 0}, "on_each_pair's_order": {"agree": 14, "disagree": 1}, "mean_difference": 0.489, "mean_absolute_difference_as_percent_of_the_mean_size": 13.6, "mean_absolute_difference_in_changes_between_members_as_percent_of_their_mean_size": 50.1}, "RPBE against PBEsol": {"on_each_member's_sign": {"agree": 6, "disagree": 0}, "on_each_pair's_order": {"agree": 15, "disagree": 0}, "mean_difference": 1.17, "mean_absolute_difference_as_percent_of_the_mean_size": 31.4, "mean_absolute_difference_in_changes_between_members_as_percent_of_their_mean_size": 42.6}}}]}